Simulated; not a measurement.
{"formula": "In2TeSe2", "space_group": "I4_1md", "property": "point defect", "of": {"defect": "Te on Se's site"}, "method": {"name": "r²SCAN+rVV10 supercell at one k-point, searched from several starting structures in PBEsol, corrected for its size, and set against HSE06's band edges", "program": "VASP 6.6.1, with our DFT code for the band edges and the permittivity, and pydefect 0.10.1 for the correction", "known_error": "This sort of defect wasn't checked systematically, but donors' levels deeper than 0.1 eV were 0.4 eV from measured ones on average, and anion vacancies' 0.6 eV; formation energies were 0.5 eV off for Schottky and Frenkel pairs, nearly all in halides, and a like calculation of neutral oxygen vacancies was 0.8 eV off."}, "notes": ["Charges from +2 to −2 were calculated, in a supercell of 50 atoms whose images lie 11.4 Å apart. There, at one mean-value k-point, away from Γ, VASP relaxed 17 defect structures with PBEsol, and then, with r²SCAN+rVV10, the best at each charge that the defect held. A relaxation stops, often at its first step in the second functional, once it is predicted to gain under 4 meV more in the first or 8 meV in the second, and that gain is counted. One that runs out of steps may have up to 50 meV left. The size correction (after Kumagai and Oba) uses a static permittivity of 7.5 to 9.4 by axis.", "An electron that might trap itself beside it wasn't sought. Only the nearest neighbours are listed, so longer bonds may be left out.", "The remaining notes are on the crystal's structure and ground state.", "The gap in r²SCAN+rVV10 is typically 20 to 30% too narrow, by our tests.", "With spin–orbit coupling a gap in r²SCAN+rVV10 is usually too narrow, so it needn't be nearer the real one than the gap without."], "caution": "Some of these results are doubtful; see the notes after them.", "values": {"stable_charges": null, "transition_levels": null, "formation_energy_with_fermi_level_at_valence_band_top_eV": null, "formation_energy_with_fermi_level_in_mid_gap_eV": null}, "structure": {"cell": {"a": 7.698, "c": 11.441}, "sites": [["In", "8b", 0, 0.2301, 0], ["Te", "4a", 0, 0, 0.5944], ["Se", "8b", 0, 0.2458, 0.2265]], "relaxed_in": "r²SCAN+rVV10", "starting_structure": "a calculated one, made by putting other elements into a structure from the Materials Project or the Crystallography Open Database and relaxing it with the learned potential PET-OMat"}, "ground_state": {"method": "r²SCAN+rVV10", "program": "our DFT code", "energy_above_hull_meV_per_atom": 9, "magnetic_order": "none"}, "notes_on_the_results": {"notes": ["The band edges are HSE06's, by our DFT code, 2.2 eV apart. Aligned by the mean electrostatic potential, HSE06's valence-band top lies 0.25 eV below r²SCAN+rVV10's, and its conduction-band bottom 0.20 eV above r²SCAN+rVV10's, whose gap is 1.76 eV with the supercell's settings. These values leave out spin–orbit coupling, which narrows the ground state's gap by 0.16 eV. Unless it is said below, a deep level stays put while those edges move, so its depth changes by that edge's shift.", "The defect's levels aren't settled, since at a charge of −2 the whole cell rearranged. Started from the same rearrangement, the perfect supercell gains nothing that matters in PBEsol, so the rearrangement is the defect's own, and reaches too far for this cell.", "The study goes on without counting those runs of the defect, so none of the numbers below is settled. The states that are counted give no level in the gap.", "At a charge of 0, it has 3 In at 2.77 to 2.83 Å, where Se had 3 In at 2.59 to 2.65 Å.", "Formation energy, not settled: 0.09 eV with the Fermi level in mid-gap (0.09 eV at the valence-band top and 0.09 eV at the conduction-band bottom), under the conditions of growth that favour the defect most, with chemical potentials, counted from the elements at 0 K, of 0.00 eV for Te and −0.42 eV for Se, in equilibrium with solid In₂Te₃ from our own calculations and solid In₂Se₃ (structure by analogy). These energies put the crystal 9 meV per atom above its competing phases of other formulas, which is within the functional's error, so it is taken as level with them, which narrows the chemical potentials' range or fixes them.", "At a charge of −2 at least one starting structure didn't settle, or rearranged the whole cell, and is left out.", "These further numbers aren't settled. Another state at a charge of −2 isn't counted, since the whole cell rearranged. If it is counted, then by r²SCAN+rVV10's own states, at +2, +1, 0, −1 and −2, the uncounted state at a charge of −2 misses being stable by 0.04 eV."]}, "run_times": {"this_property": ["Our DFT code, r²SCAN single point, 2 runs (10 atoms): 5 s (3×3×3 k-mesh) and 22 s (5×5×5 k-mesh) on 4 vCPUs.", "Our DFT code, r²SCAN single point with band energies (10 atoms, 3×3×3 k-mesh, bands at 42 k-points): 10 s on 16 vCPUs (Intel Xeon).", "Our DFT code, r²SCAN single point with band energies, 2 runs (10 atoms): 6 s (3×3×3 k-mesh, bands at 3 k-points) and 13 s (75 k-points, bands at 4 k-points) on 4 vCPUs.", "Our DFT code, HSE06 single point with band energies (10 atoms, 3×3×3 k-mesh, bands at 1 k-point): 40 s on 16 vCPUs (Intel Xeon).", "Our DFT code, r²SCAN DFPT Γ-point phonons, permittivity and Born charges with their ground state (10 atoms, 75 k-points, further k-points of its own for the field's response): 46 s on 16 vCPUs (AMD EPYC).", "pydefect, finite-size charge corrections, 18 runs: 2 to 4 s each on 4 vCPUs, summing to 47 s.", "Its runs, timed or not, include those on the perfect crystal, and any on an element, but not those behind its hull of competing phases."]}}